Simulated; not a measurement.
{"formula": "RbCO2N4", "space_group": "C2/c", "property": "effective masses", "method": {"name": "r²SCAN without spin–orbit coupling or phonons, as the bare bands' conductivity masses, averaged over each edge's carriers at 300 K", "program": "The DFT code and BoltzTraP2 26.3.1"}, "notes": ["A carrier's mass is the harmonic mean over directions.", "The distance to the next band is the least at one k-point, among the states within 0.1 eV of the edge.", "Values are capped at 50 mₑ. A heavier mass is only rough, and the interpolation's noise can make it far too light.", "Coordinates of k are in the reciprocal axes of the conventional cell.", "The remaining notes are on the crystal's structure and ground state.", "The gap in r²SCAN is typically 20 to 30% too narrow, by our tests."], "caution": "Some of these results are doubtful; see the notes after them.", "structure": {"cell": {"a": 9.128, "b": 11.574, "c": 9.222, "beta": 110.91}, "sites": [["Rb", "4e", 0, 0.043, 0.25], ["Rb", "4e", 0, 0.4545, 0.25], ["C", "8f", 0.0996, 0.233, 0.9559], ["O", "8f", 0.1415, 0.3823, 0.584], ["O", "8f", 0.1974, 0.2565, 0.3076], ["N", "8f", 0.0542, 0.1995, 0.5959], ["N", "8f", 0.1513, 0.3395, 0.9378], ["N", "8f", 0.1652, 0.2786, 0.624], ["N", "8f", 0.1976, 0.1437, 0.0178]], "relaxed_in": "r²SCAN", "starting_structure": "a measured one from the Crystallography Open Database"}, "values": {"electron_mass_mₑ": 7.0, "electron_masses_by_direction_mₑ": {"along [101]": 2.4, "along b": "over 50", "along [10−1]": "over 50"}, "electron_density_of_states_mass_mₑ": 11, "effective_density_of_conduction_states_at_300_K_per_cm3": 9e+20, "conduction_bottom_at": "Γ", "distance_to_the_next_conduction_band_eV": 0.08, "hole_mass_mₑ": 21, "hole_masses_by_direction_mₑ": {"along b": 16, "normal to the bc plane": 16, "along c": 48}, "hole_density_of_states_mass_mₑ": 21, "effective_density_of_valence_states_at_300_K_per_cm3": 2.4e+21, "valence_top_at": "zone-boundary point k = (0, 1, 0)", "distance_to_the_next_valence_band_eV": 0.0}, "ground_state": {"method": "r²SCAN", "program": "dft", "energy_above_hull_meV_per_atom": 682, "magnetic_order": "none"}, "notes_on_the_results": {"notes": ["Electrons, whose edge lies at Γ: 2.39 mₑ along [101], 190 along b and 210 along [10−1], with a harmonic mean of 7.01. Their density-of-states mass, with all bands and valleys, is 10.8 mₑ. At the edge's own wavevector, the next band lies 0.26 eV higher. Among the states within 0.1 eV of the edge, that vertical distance falls to about 0.08 eV.", "The valence band comes within 0.02 eV of its top at Γ too."], "on_the_method": {"known_error": "We have no test on bands as narrow as its electrons' and holes', whose masses depend strongly on the functional, and whose real carriers often hop as small polarons."}}, "run_times": {"this_property": ["r²SCAN single point with band energies, 5 runs (32 atoms, 3×3×3 k-mesh): from 14 s (bands at 39 k-points) to 2.1 min (bands at 264 k-points) on 16 vCPUs (AMD EPYC), summing to 3.9 min.", "BoltzTraP2, band interpolation and Boltzmann transport (32 atoms, 6 bands, 527 irreducible k-points): 4 s on 4 vCPUs (AMD EPYC).", "Together these used 63 vCPU-minutes."]}}